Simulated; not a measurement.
{"step": "Rh(cod)(Cp)* → Rh(cyclo[CCH2CH2CHCHCH2CH2CH])(Cp)* + H*", "covered_by": "H*, 20 in the cell, or 11.2 a nm²", "abbreviations": {"cod": "1,5-cyclooctadiene, C8H12", "Cp": "cyclopentadienyl, C5H5"}, "face": "Rh(211)", "about": "Part of a network of reactions for the thermal atomic layer deposition of Rh on itself. The slab was cut from the crystal at rev-vdW-DF2's lattice (a = 3.811 Å), and is 8.4 Å thick, with its lowest 50% of atoms held. It has (111) terraces three atoms wide, between (100) steps. In rev-vdW-DF2's tests of this slab with Cl, CO and an adatom, a finer k-mesh than the energies' moved an energy of adsorption by up to 0.02 eV (1.3%), a wider cell (where the site was the same) by 0.006 eV (0.4%), and more held layers by 0.03 eV (1.7%), where the percentages are of those energies' mean size. The clean slab has no moment in rev-vdW-DF2, but r²SCAN+rVV10 has a magnetic state that is 2 meV an atom lower, which isn't used.", "method": "Plane-wave PAW DFT in our DFT code. rev-vdW-DF2 made the structures and vibrations, from starts that learned potentials proposed, and r²SCAN+rVV10, optB88-vdW and RPBE are single points on those structures. optB88-vdW is close kin to rev-vdW-DF2, so their agreement shows little. RPBE has no dispersion, so it binds large fragments too weakly, to the slab and to each other. A star marks what is adsorbed. Energies are electronic, with no zero-point energy unless they say so. PET-MAD ran with D3 dispersion. The slab is Rh120, with its lowest 60 atoms held, in a cell of 1.78 nm² by 27.5 Å, with a dipole correction. Its k-mesh is 2×2 shifted for structures and 2×2 shifted for energies, which are extrapolated from a Gaussian smearing of 0.2 eV. Each energy had a search for lower electronic states. rev-vdW-DF2's also tested for a magnet, and the other methods have spin only where it found one. In a bond or a structure the slab's atoms are marked (s) and the layer's (l), and z is from the slab's highest atom under the layer alone. Atoms count as bonded within 1.22 times the sum of their covalent radii plus 0.1 Å, and hollows of different stacking aren't told apart. Wavenumbers are with the slab held still, so by the reduced mass the stretch of a bond to one of its atoms is too low, by up to about half where that atom is much the lighter. The layer is held still too, so the stretch of a heavy atom's bond to one of its light atoms can be several times too low. The layer's copies are spectators, and whatever the equation names is added to them. Every structure has that same count, which stay whole on the slab but are arranged anew, and its energy is taken against the layer alone, as its own search arranged it, which needn't be the lowest way. What is added can squeeze the spectators into the rest of a small cell, which can cost more than on a wide face at this coverage. Only a metal atom that is added, bare or in a complex, may bond to spectators, and not if one of its ligands is their like. Any other bond to one counts as another species, and so as another step. Whether such a layer would form, or last at a process's temperature, isn't tested here. Each reactant and product is at its lowest found, in a cell of its own with the whole layer. But Rh(cod)(Cp)* was sought by landing the free molecule, so a lower form may lie behind a barrier. A path may pass through such a form, and the values still count from the given one.", "the_layer_alone_in_rev-vdW-DF2": {"copies_by_their_bonds": {"H to 2 Rh": 10, "H to 3 Rh": 10}}, "search": "The learned potential PET-MAD began 18 scans and 40 guesses with the bonds half made, tried tops in 64 further arrangements of the spectators, and refined the lowest. DFT tried 3 of its lowest paths, and a lower one may exist. Moves between sites, of the spectators too, are taken to be faster than the step.", "known_errors": ["Against 15 barriers of small molecules on Ru, Rh, Ir and NiAl, derived from measurements (three are those of functionals that match molecular beams, one of them RPBE), the mean absolute error was 0.41 eV (46% of the mean size) in rev-vdW-DF2, 0.50 (55%) in r²SCAN+rVV10, 0.35 (39%) in optB88-vdW and 0.16 (18%) in RPBE. On average rev-vdW-DF2 put the 7 from the gas 0.56 eV (77%) too low, the 5 splittings on the surface 0.29 eV (31%) too low and the 3 recombinations 0.28 eV (22%) too high. In rev-vdW-DF2, 29 differences between them of over 0.2 eV (0.87 on average) were 58% off, and 86% had the right sign. So rev-vdW-DF2 missed our pass mark (0.2 eV and 25%, with differences under 50% off and 85% right in sign). RPBE met it. Trends between faces are barely tested. No measured case had a halogen, a precursor or a large ligand, or was on Mo or a silicide.", "In all 26 whole reactions that were checked against tabulated enthalpies (of metal halides, carbonyls and RuO₄), all four methods put the way from the gaseous precursor to the film too far uphill, by a mean 1.6 to 1.9 eV a molecule (47% to 57% of the mean size). Their spread doesn't show this error, and how it's shared among the steps is unknown.", "That check is of clean faces. Among spectators only two values were checked, water's binding among O on Ru and CO's barrier to burning among O on Rh (with 0.44 of a layer, against the measured 0.5), and the mean absolute error was 0.18 eV (20% of the mean size) in rev-vdW-DF2, 0.33 (37%) in r²SCAN+rVV10, 0.18 (21%) in optB88-vdW and 0.27 (30%) in RPBE. These are too few for a pass.", "A lower arrangement may exist. A fragment that is no step's reactant has seldom had such a start.", "Of 161 random states and tops on covered faces, a search twice as long from another seed found one lower by over 0.1 eV for 29 (18%), by 1.12 eV at most, and only a higher one for 25. It found one for 1 of the 2 that had none.", "In 14 random cases with no spin in the narrower cells, VASP's r²SCAN+rVV10 gave the saddles' heights over their two ends within 0.008 eV of this program's on average (1.0% of their mean size), and 0.04 eV at worst."], "outcome": "The top is a saddle that was converged on DFT's forces, with a negative curvature along its mode. DFT relaxations from its two sides gave the structures before and after it. Those could stop at 0.05 eV/Å, so either may be a shelf and no true minimum.", "top_above_the_reactants_eV": {"covered": {"rev-vdW-DF2": 1.02, "r²SCAN+rVV10": 0.97, "optB88-vdW": 1.35, "RPBE": 1.91, "range": "0.94 eV, 72% of their mean size (0.38 eV without RPBE)"}, "clean": {"rev-vdW-DF2": 0.34, "r²SCAN+rVV10": 0.33, "optB88-vdW": 0.42, "RPBE": 0.36}}, "top_above_the_free_molecule_eV": {"covered": {"rev-vdW-DF2": -1.37, "r²SCAN+rVV10": -2.06, "optB88-vdW": -1.08, "RPBE": 2.38, "range": "4.44 eV, 258% of their mean size (0.98 eV without RPBE)", "signs": "differ, but only by RPBE's"}, "clean": {"rev-vdW-DF2": -2.82, "r²SCAN+rVV10": -3.44, "optB88-vdW": -2.65, "RPBE": 0.55}}, "rise_of_the_top_from_the_clean_face_eV": {"rev-vdW-DF2": 1.45, "r²SCAN+rVV10": 1.38, "optB88-vdW": 1.57, "RPBE": 1.84, "range": "0.46 eV, 29% of their mean size (0.19 eV without RPBE)", "signs": "agree"}, "entrance": "PET-MAD pressed the molecule through the layer onto the slab and lifted it off in several ways, and DFT relaxed only the highest point of the lowest one or two, with the height of its centre held and springs that keep its bonds from stretching far, which can raise it. A point whose layer then moved by over 0.8 Å is passed over, so the easiest way in may be lower. It lay 2.2 Å from the slab, and at -0.85 eV against the free molecule in rev-vdW-DF2. So no clear barrier over the gas was seen, but the potential may hide one further in. The layer moved by up to 0.6 Å in that relaxation, so a point further in may lie higher.", "rates": {"about": "By transition-state theory, at kT/h over the highest in free energy of the top and the two sides, with no tunnelling, diffusion or count of equivalent paths. Where two fragments meet, a constant is per site, and is to be multiplied by both coverages. The adsorbate's atoms vibrate harmonically on a rigid slab, with imaginary modes and those under 50 cm⁻¹ raised to that, which understates the entropy of what is loosely bound. They leave out the layer's own vibrations and the entropy of its arrangements. The products apart have no energy here, so no rise to them is counted.", "°C": [200, 300, 400], "forward": {"rev-vdW-DF2_zero_point_change_to_the_top_eV": -0.23, "rev-vdW-DF2_prefactor_over_the_top_at_300_°C_per_s": "8.7e+11", "log10_rate_constant_per_s": {"rev-vdW-DF2": [3.5, 5.0, 6.1], "r²SCAN+rVV10": [4.0, 5.4, 6.5], "optB88-vdW": [0.0, 2.1, 3.7], "RPBE": [-6.1, -2.9, -0.6], "range": [10.1, 8.3, 7.1], "range_without_RPBE": [4.0, 3.3, 2.8]}}, "from_the_gas": {"about": "Of an ideal gas that is trapped at every collision, and then either leaves or takes this step, on 15 sites a nm². It assumes a free way to where the path begins, which may be a ready hole in the layer, so the real chance may be orders of magnitude lower.", "collisions_per_site_and_s_at_10_Pa": [4900.0, 4400.0, 4100.0], "log10_chance_per_collision_if_the_way_in_is_free": {"rev-vdW-DF2": [0.0, 0.0, 0.0], "r²SCAN+rVV10": [0.0, 0.0, 0.0], "optB88-vdW": [0.0, 0.0, 0.0], "RPBE": [-30.3, -26.1, -23.1], "range": [30.3, 26.1, 23.1], "range_without_RPBE": [0.0, 0.0, 0.0]}}}, "in_rev-vdW-DF2": {"apart": {"Rh(cod)(Cp)*": "Rh to 3 Rh; C to 1 Rh (×4)", "H*": "H to 2 Rh"}, "along_the_path": {"before": {"eV_against_the_top_on_the_structures_mesh": -0.63, "parting_C14–H15_Å": 1.11, "bonded": "Rh to 5 Rh; C to 1 Rh (×5)"}, "top": {"eV_against_the_top_on_the_structures_mesh": 0.0, "parting_C14–H15_Å": 1.55, "bonded": "Rh to 5 Rh; C to 1 Rh (×6); H to 1 Rh"}, "after": {"eV_against_the_top_on_the_structures_mesh": -0.51, "parting_C14–H15_Å": 2.6, "bonded": "Rh to 5 Rh; C to 1 Rh (×6); H to 3 Rh"}}, "at_the_top": {"bonds_to_the_slab_Å": {"Rh1–Rh(s)": [2.66, 2.67, 2.69, 2.72, 2.75], "C2–Rh(s)": [2.17], "C14–Rh(s)": [2.17], "H15–Rh(s)": [1.62], "C22–Rh(s)": [2.04], "C24–Rh(s)": [2.26], "C26–Rh(s)": [2.12], "C30–Rh(s)": [2.23]}, "own_bonds_Å": {"Rh1–C4": 2.2, "C2–C4": 1.46, "C4–C6": 1.53, "C6–C9": 1.54, "Rh1–C12": 2.21, "C9–C12": 1.52, "Rh1–C14": 2.33, "C12–C14": 1.42, "C14–C16": 1.52, "C2–C19": 1.51, "C16–C19": 1.55, "C22–C24": 1.48, "C24–C26": 1.47, "Rh1–C28": 2.17, "C26–C28": 1.5, "C22–C30": 1.47, "C28–C30": 1.48}, "bader_charge_e": -0.1, "bader_charges_e": {"Rh1": 0.28, "C2": -0.08, "C4": -0.08, "C6": 0.05, "C9": 0.04, "C12": -0.08, "C14": -0.19, "C16": 0.03, "C19": 0.03, "C22": -0.09, "C24": -0.09, "C26": -0.08, "C28": -0.08, "C30": -0.09}, "work_function_eV": {"the_layer_alone": 5.7, "with_it": 4.49}, "wavenumbers_cm-1": "769i 93 99 128 144 150 154 171 181 184 209 227 238 278 291 305 319 332 341 382 405 471 484 507 554 563 577 631 672 730 733 746 761 767 774 803 822 832 847 864 867 889 911 922 943 948 966 968 986 1011 1020 1031 1051 1086 1126 1156 1179 1191 1195 1210 1214 1231 1244 1254 1279 1282 1292 1297 1313 1322 1352 1377 1404 1417 1438 1452 1808 2876 2891 2903 2920 2927 2935 2944 2953 2963 2964 2983 3003 3008 3015 3022 3040", "to_the_nearest_spectators_Å": ["H18–H(l) 2.07", "H20–H(l) 2.12", "H25–H(l) 2.20"], "structure_Å": "Rh1 0.00 0.00 0.87; C2 -2.12 1.32 2.23; H3 -3.19 1.21 2.47; C4 -1.31 0.16 2.62; H5 -1.93 -0.74 2.66; C6 -0.43 0.25 3.88; H7 -0.21 -0.78 4.21; H8 -1.02 0.70 4.70; C9 0.90 1.01 3.69; H10 1.71 0.50 4.23; H11 0.83 2.02 4.13; C12 1.30 1.15 2.23; H13 2.32 0.82 1.98; C14 0.72 2.15 1.41; H15 1.93 3.06 1.06; C16 -0.26 3.15 2.01; H17 0.32 3.72 2.76; H18 -0.52 3.88 1.24; C19 -1.58 2.66 2.66; H20 -2.34 3.44 2.48; H21 -1.45 2.62 3.76; C22 -0.21 -4.10 1.49; H23 -0.51 -4.91 2.18; C24 1.16 -4.07 0.97; H25 1.80 -4.94 1.17; C26 1.73 -2.73 1.23; H27 2.66 -2.72 1.82; C28 0.63 -1.87 1.78; H29 0.91 -1.44 2.75; C30 -0.59 -2.71 1.79; H31 -1.34 -2.56 2.58; Rh(s) -0.29 1.18 -1.51; Rh(s) 0.25 -1.44 -1.46; Rh(s) 2.11 0.30 -0.77; Rh(s) -2.40 0.86 0.12; Rh(s) -1.80 -1.89 0.10; Rh(s) 1.50 2.85 -0.49; Rh(s) -1.45 -4.54 -0.07; Rh(s) 0.78 -4.09 -1.26; Rh(s) 2.62 -2.34 -0.65; H(l) -0.67 5.19 -0.36; H(l) -2.89 4.86 1.00; H(l) 0.67 -6.56 0.19"}}, "notes": ["In RPBE the reactant lies above the free molecule at this structure, so barriers and rates from that state mean little there."], "doubts": ["Some of these results are doubtful; see the notes after them."], "notes_on_the_results": {"doubts": ["Rh(cod)(Cp)* has a ring that lies on the surface, and holds its Rh by only one carbon, so it's well on the way to splitting.", "Rh(cod)(Cp)* on the clean face has a ring that lies on the slab, and holds its Rh by only one carbon, so it's well on the way to splitting."]}, "run_times": ["a search for a fragment's layers with the learned potential PET-MAD (162 atoms): 3,652 s on 16 vCPUs (AMD EPYC).", "anneals by molecular dynamics, and relaxations with a learned potential, and not DFT (140 atoms): 106 s on one shared H100.", "relaxations with a learned potential, and not DFT (140 atoms): 1 s on one shared H100.", "rev-vdW-DF2 relaxation of a slab in our DFT code, 4 runs (140 atoms): 114 to 231 s each on 16 vCPUs (AMD EPYC).", "rev-vdW-DF2 single point on a slab in our DFT code, with a search for lower electronic states, 4 runs (140 to 171 atoms): 77 to 1,601 s each on 16 vCPUs (AMD EPYC, Intel Xeon).", "a search for a fragment's poses with the learned potential PET-MAD (151 atoms): 1,930 s on 16 vCPUs (Intel Xeon).", "a search for a step's saddles with the learned potential PET-MAD, 2 runs (151 to 171 atoms): 1,233 to 2,571 s each on 16 vCPUs (Intel Xeon).", "a search for a fragment's poses among spectators with the learned potential PET-MAD (171 atoms): 2,215 s on 16 vCPUs (AMD EPYC).", "rev-vdW-DF2 search for a saddle and its ends in our DFT code, with the learned potential PET-MAD choosing the steps (171 atoms): 2,426 s on 16 vCPUs (AMD EPYC).", "r²SCAN+rVV10 single point on a slab in our DFT code, with a search for lower electronic states, 2 runs (140 to 171 atoms): 224 to 307 s each on 16 vCPUs (AMD EPYC).", "optB88-vdW single point on a slab in our DFT code, with a search for lower electronic states, 2 runs (140 to 171 atoms): 86 to 386 s each on 16 vCPUs (AMD EPYC, Intel Xeon).", "RPBE single point on a slab in our DFT code, with a search for lower electronic states, 2 runs (140 to 171 atoms): 63 to 167 s each on 16 vCPUs (AMD EPYC, Intel Xeon).", "rev-vdW-DF2 force constants of an adsorbate by finite differences in our DFT code, 6 runs (171 atoms): 1,836 to 4,098 s each on 16 vCPUs (AMD EPYC, Intel Xeon)."]}